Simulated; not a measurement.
{"subject": "A step of wet etching: the Ge–O bond of Ge(OH)F₂–OSiH₃, attacked in water by water, with 3 further water molecules", "context": "The cluster is a free molecule that stands for one site of SiGe's oxide, with no lattice to hold it. The etchant is met in rinses and every aqueous bath. Clusters and etchants are crossed systematically, so this needn't be a workable etch, and one step's rate isn't a film's etch rate.", "cluster_smiles": "[OH][Ge:1]([F])([F])[O:2][SiH3]", "etchant_smiles": "[OH2:3]", "numbered_atoms": "1 is the centre, 2 leaves it, and 3 or an atom like it attacks. Protons on N, O, S and halogens are free to move, so the names are of the starting forms.", "total_charge": 0, "method": {"search": "A learned potential (OrbMol-v2), with a correction for the solvent that we fitted to DFT, searched at random for the complexes, intermediates and saddles, with protons passing directly or by way of the other molecules. It kept only paths on which the named etchant breaks the named bond, though a water may bind the centre too, and which leave the cluster's other bonds whole. So an attack by another of the molecules, on another bond or on a capping group may be faster. Most of that search ran on a quicker network that we taught to copy the potential, which then refined the lowest. All structures are closed shells, so no path by way of radicals, or of the solid's own electrons and holes, was searched.", "structures_and_vibrations": "B3LYP-D4 in PySCF, in a C-PCM continuum of water with SMD's radii (but at least 2 Å for metals), then converged the lowest candidates, followed each saddle downhill to both its ends by relaxations in short steps, and gave the vibrations, by differences of its forces. Its basis is def2-SVP on H to F, and def2-TZVP on heavier atoms without the main groups' f functions, with diffuse functions on N, chalcogens and halogens. Every structure, vibration and energy here is from DFT or beyond. ", "energies": "Final energies are single points by PySCF, in the def2-TZVPD basis with density fitting, in SMD's continuum of water at 25 °C, with SMD18's radii for Br and I and at least 2 Å for each metal. Elements past Kr have def2's scalar-relativistic core potentials, and there is no other relativity, no spin–orbit coupling and no counterpoise correction. The second continuum is C-PCM, with 1.2 times the van der Waals radii (1.32 Å for H, and at least 2.4 Å for metals) and no surface tensions. The values in a vacuum are on the same structures. There most ions with two or more negative charges don't bind their last electrons, which only the basis holds in. CCSD(T) is a composite estimate of its basis limit in a vacuum, with ωB97M-V's solvation energy added: Hartree–Fock in quadruple zeta, MP2's correlation extrapolated from triple and quadruple zeta (both by PySCF), and Psi4's DLPNO-CCSD(T) less its local MP2 in triple zeta, with its normal cut-offs, but for a tight one on pairs and looser ones on triples. The bases are jun-cc-pV(n+d)Z for H, B to F and Al to Cl, cc-pwCVnZ for the d block, and aug-cc-pwCVnZ less its highest diffuse shell for the heavier p block, with core potentials from Cu on. The d block's outer cores and the heavier p block's d shells are correlated, and other cores are frozen. On 14 small reactions of ours, the local approximation was 0.014 eV (0.6% of their mean size) from canonical CCSD(T) on average, and at most 0.04 eV (3%), and bound every complex a little too weakly.", "charges_and_bond_orders": "Charges, Wiberg's bond orders (both in intrinsic atomic orbitals) and frontier levels are ωB97M-V's in SMD. Atoms are numbered by their lines in that point's own structure, and angles are in degrees.", "free_energies": "A free energy adds to each method's energy the zero-point and thermal terms of a rigid rotor and harmonic oscillator, with Grimme's free-rotor entropy for soft modes, at 1 mol/L. Each state is the lowest arrangement that was found for it, with no symmetry number or entropy of conformers, so values are for one bond. Changes of conformer and of hydrogen bonds, the moves of protons away from an intermediate's centre or within the reactants' and products' complexes, and a metal's uptake of water are all taken to be fast.", "barriers_and_rates": "The barrier is the largest rise in free energy along the path, from the separate reactants, their complex, or any intermediate that is reached before that rise's top. B3LYP-D4, with estimated thermal terms, judges which minima off the path are so reached. But where such a minimum seemed deep enough to raise the barrier, and its way in lay within about 30 kJ/mol of that top, ωB97M-V at 25 °C settles it for all methods. Every method's barrier is along the path that is lowest by ωB97M-V, which needn't be its own lowest. Rates are Eyring's, with no tunnelling or recrossing. The continuum is that of pure water at 25 °C at every temperature, which is a rough stand-in for a hot or concentrated bath, and its own entropy is counted in the energy. Bringing molecules together costs a gas's entropy here, so a barrier from the separate reactants probably grows too fast with temperature, by roughly 15 kJ/mol in 100 K, and these rates give no reliable activation energy."}, "known_errors": "These calculations missed their check against measurements, in every method. On 31 measured rates of molecules in water, ωB97M-V's barriers are 13 kJ/mol (17%) off on average, which is over a hundredfold in rate. It orders 49 of 53 clearly different pairs of molecules' rates rightly, but its differences are about as far off as the measured ones are large. Against 19 etch rates of Si, Ge and their compounds, each taken as one site's barrier, it's 27 kJ/mol (30%) off, and orders only 16 of 21 clear pairs rightly, so it doesn't predict selectivities. Its 22 activation energies are 30 kJ/mol (51%) too low on average. No molecule tested an oxidation, fluoride's attack on Si, or any bond of Si or Ge but Si–O, and nothing tested HfO₂, ZrO₂, a low-k film or any III–V compound but AlN. In our own tests, three new searches in place of the one, with an earlier and less thorough way of following them up, moved 102 barriers by 4 kJ/mol (6%) on average, 13 of them by over 10, and by at most 26. Converging and vibrating the structures again in a triple-zeta basis on every atom moved 21 smaller cases' barriers by 1.2 kJ/mol (1.4%) on average, and by at most 4. The forces leave out the grid's response. Adding it, on a finer grid, moved 34 structures' free energies by 0.3 kJ/mol on average (0.4% of a typical barrier), and by at most 3.", "separate_reactants": {"about": "The zero of every level is the cluster alone at 1 mol/L, and the etchant together with its waters at 13.8 mol/L, which is pure water's 55.3 shared among such clusters, each in the continuum.", "cluster": {"centre": "Ge2", "centre's_charge": 1.94, "centre's_neighbours": [{"atoms": "Ge2–O5", "group": "O(Si), which leaves", "length_ang": 1.727, "bond_order": 0.81, "charge": -0.97, "hydrogen_bonds_accepted": 0}, {"atoms": "Ge2–O1", "group": "OH", "length_ang": 1.746, "bond_order": 0.84, "charge": -0.84, "hydrogen_bonds_accepted": 0, "angle_from_the_leaving_atom": 112}, {"atoms": "Ge2–F3", "group": "F", "length_ang": 1.743, "bond_order": 0.65, "charge": -0.56, "hydrogen_bonds_accepted": 0, "angle_from_the_leaving_atom": 109}, {"atoms": "Ge2–F4", "group": "F", "length_ang": 1.744, "bond_order": 0.65, "charge": -0.56, "hydrogen_bonds_accepted": 0, "angle_from_the_leaving_atom": 109}], "highest_filled_eV": -11.454, "lowest_empty_eV": 0.32}, "etchant_with_its_waters": {"molecules": "4 H₂O", "highest_filled_eV": -11.552}}, "mechanism": "associative: the centre takes a new group, and the bond breaks afterwards", "lowest_path_found": [{"point": "the reactants' complex", "molecules": "GeSiH₄O₂F₂ + 4 H₂O", "free_energy_at_25_C_kJ_per_mol": {"ωB97M-V": 17.4, "PBE0-D3(BJ)": 12.2, "r²SCAN-D4": 10.6, "LC-ωPBE-D3(BJ)": 17.0, "ωB97M-V in C-PCM": 20.7}, "energy_without_thermal_terms_by_ωB97M-V_kJ_per_mol": -32.3, "centre": "Ge2", "centre's_charge": 1.92, "centre's_neighbours": [{"atoms": "Ge2–O5", "group": "O(Si), which leaves", "length_ang": 1.742, "bond_order": 0.78, "charge": -0.96, "hydrogen_bonds_accepted": 1}, {"atoms": "Ge2–O1", "group": "OH", "length_ang": 1.735, "bond_order": 0.87, "charge": -0.85, "hydrogen_bonds_accepted": 1, "angle_from_the_leaving_atom": 117}, {"atoms": "Ge2–F3", "group": "F", "length_ang": 1.749, "bond_order": 0.65, "charge": -0.56, "hydrogen_bonds_accepted": 0, "angle_from_the_leaving_atom": 108}, {"atoms": "Ge2–F4", "group": "F", "length_ang": 1.74, "bond_order": 0.66, "charge": -0.55, "hydrogen_bonds_accepted": 0, "angle_from_the_leaving_atom": 108}]}, {"point": "held point 1", "what": "No lower saddle was found for this part, in which Ge2–O8 forms. In its place this is the structure relaxed with Ge2–O8 held apart, from which DFT falls to the bonded side when it's let go.", "force_left_on_that_bond_eV_per_ang": 0.02, "free_energy_at_25_C_kJ_per_mol": {"ωB97M-V": 17.3, "PBE0-D3(BJ)": 15.1, "r²SCAN-D4": 11.6, "LC-ωPBE-D3(BJ)": 18.1, "ωB97M-V in C-PCM": 14.5}, "energy_without_thermal_terms_by_ωB97M-V_kJ_per_mol": -32.0, "note": "By ωB97M-V, with the thermal terms, it lies under a neighbouring minimum, and so is no barrier from that side.", "centre": "Ge2", "centre's_charge": 1.92, "centre's_neighbours": [{"atoms": "Ge2–O5", "group": "O(Si), which leaves", "length_ang": 1.731, "bond_order": 0.8, "charge": -0.96, "hydrogen_bonds_accepted": 0}, {"atoms": "Ge2–O1", "group": "OH", "length_ang": 1.735, "bond_order": 0.86, "charge": -0.85, "hydrogen_bonds_accepted": 1, "angle_from_the_leaving_atom": 118}, {"atoms": "Ge2–F3", "group": "F", "length_ang": 1.749, "bond_order": 0.64, "charge": -0.56, "hydrogen_bonds_accepted": 0, "angle_from_the_leaving_atom": 107}, {"atoms": "Ge2–F4", "group": "F", "length_ang": 1.747, "bond_order": 0.65, "charge": -0.56, "hydrogen_bonds_accepted": 0, "angle_from_the_leaving_atom": 111}, {"atoms": "Ge2–O8", "group": "OH₂", "length_ang": 3.459, "bond_order": 0, "charge": -0.77, "hydrogen_bonds_accepted": 1, "angle_from_the_leaving_atom": 69}]}, {"point": "intermediate 1", "what": "an adduct", "molecules": "GeSiH₆O₃F₂ + 3 H₂O", "free_energy_at_25_C_kJ_per_mol": {"ωB97M-V": -12.8, "PBE0-D3(BJ)": -8.4, "r²SCAN-D4": -19.7, "LC-ωPBE-D3(BJ)": -7.8, "ωB97M-V in C-PCM": -8.2}, "energy_without_thermal_terms_by_ωB97M-V_kJ_per_mol": -71.3, "centre": "Ge2", "centre's_charge": 1.83, "centre's_neighbours": [{"atoms": "Ge2–O5", "group": "O(Si), which leaves", "length_ang": 1.778, "bond_order": 0.71, "charge": -0.99, "hydrogen_bonds_accepted": 0}, {"atoms": "Ge2–O1", "group": "OH", "length_ang": 1.769, "bond_order": 0.8, "charge": -0.88, "hydrogen_bonds_accepted": 0, "angle_from_the_leaving_atom": 123}, {"atoms": "Ge2–F3", "group": "F", "length_ang": 1.824, "bond_order": 0.53, "charge": -0.62, "hydrogen_bonds_accepted": 0, "angle_from_the_leaving_atom": 93}, {"atoms": "Ge2–F4", "group": "F", "length_ang": 1.777, "bond_order": 0.6, "charge": -0.59, "hydrogen_bonds_accepted": 0, "angle_from_the_leaving_atom": 119}, {"atoms": "Ge2–O9", "group": "OH₂", "length_ang": 1.995, "bond_order": 0.42, "charge": -0.7, "hydrogen_bonds_accepted": 0, "angle_from_the_leaving_atom": 86}]}, {"point": "saddle 1", "what": "Between the two ends of its descents, Ge2–O7 forms.", "unstable_mode_per_cm": "86i", "that_mode_mostly_changes": ["Ge2–O7"], "free_energy_at_25_C_kJ_per_mol": {"ωB97M-V": 2.4, "PBE0-D3(BJ)": 11.0, "r²SCAN-D4": -2.4, "LC-ωPBE-D3(BJ)": 7.9, "ωB97M-V in C-PCM": 7.2}, "energy_without_thermal_terms_by_ωB97M-V_kJ_per_mol": -49.7, "centre": "Ge2", "centre's_charge": 1.81, "centre's_neighbours": [{"atoms": "Ge2–O5", "group": "O(Si), which leaves", "length_ang": 1.778, "bond_order": 0.7, "charge": -0.99, "hydrogen_bonds_accepted": 0}, {"atoms": "Ge2–O1", "group": "OH", "length_ang": 1.792, "bond_order": 0.74, "charge": -0.88, "hydrogen_bonds_accepted": 0, "angle_from_the_leaving_atom": 112}, {"atoms": "Ge2–F3", "group": "F", "length_ang": 1.814, "bond_order": 0.55, "charge": -0.62, "hydrogen_bonds_accepted": 0, "angle_from_the_leaving_atom": 97}, {"atoms": "Ge2–F4", "group": "F", "length_ang": 1.786, "bond_order": 0.58, "charge": -0.59, "hydrogen_bonds_accepted": 0, "angle_from_the_leaving_atom": 104}, {"atoms": "Ge2–O7", "group": "OH₂", "length_ang": 2.931, "bond_order": 0.07, "charge": -0.8, "hydrogen_bonds_accepted": 0, "angle_from_the_leaving_atom": 174}, {"atoms": "Ge2–O8", "group": "OH₂", "length_ang": 1.975, "bond_order": 0.43, "charge": -0.69, "hydrogen_bonds_accepted": 0, "angle_from_the_leaving_atom": 93}]}, {"point": "intermediate 2", "what": "an adduct", "molecules": "GeSiH₈O₄F₂ + 2 H₂O", "free_energy_at_25_C_kJ_per_mol": {"ωB97M-V": -8.1, "PBE0-D3(BJ)": 2.2, "r²SCAN-D4": -16.8, "LC-ωPBE-D3(BJ)": -0.5, "ωB97M-V in C-PCM": -4.3}, "energy_without_thermal_terms_by_ωB97M-V_kJ_per_mol": -72.3, "centre": "Ge2", "centre's_charge": 1.78, "centre's_neighbours": [{"atoms": "Ge2–O5", "group": "O(Si), which leaves", "length_ang": 1.839, "bond_order": 0.61, "charge": -0.98, "hydrogen_bonds_accepted": 1}, {"atoms": "Ge2–O1", "group": "OH", "length_ang": 1.825, "bond_order": 0.68, "charge": -0.9, "hydrogen_bonds_accepted": 0, "angle_from_the_leaving_atom": 169}, {"atoms": "Ge2–F3", "group": "F", "length_ang": 1.819, "bond_order": 0.53, "charge": -0.62, "hydrogen_bonds_accepted": 0, "angle_from_the_leaving_atom": 94}, {"atoms": "Ge2–F4", "group": "F", "length_ang": 1.825, "bond_order": 0.52, "charge": -0.62, "hydrogen_bonds_accepted": 0, "angle_from_the_leaving_atom": 92}, {"atoms": "Ge2–O7", "group": "OH₂", "length_ang": 2.009, "bond_order": 0.4, "charge": -0.69, "hydrogen_bonds_accepted": 0, "angle_from_the_leaving_atom": 87}, {"atoms": "Ge2–O9", "group": "OH₂", "length_ang": 2.052, "bond_order": 0.37, "charge": -0.68, "hydrogen_bonds_accepted": 0, "angle_from_the_leaving_atom": 86}]}, {"point": "saddle 2", "what": "Between the two ends of its descents, H17 moves from O8 to O9 and H19 moves from O9 to O10.", "unstable_mode_per_cm": "421i", "that_mode_mostly_changes": ["O9–H19", "O10–H19"], "free_energy_at_25_C_kJ_per_mol": {"ωB97M-V": 10.4, "PBE0-D3(BJ)": 15.3, "r²SCAN-D4": -7.7, "LC-ωPBE-D3(BJ)": 14.1, "ωB97M-V in C-PCM": 18.3}, "energy_without_thermal_terms_by_ωB97M-V_kJ_per_mol": -44.6, "note": "By ωB97M-V, with the thermal terms, it lies under a neighbouring minimum, and so is no barrier from that side.", "centre": "Ge2", "centre's_charge": 1.76, "centre's_neighbours": [{"atoms": "Ge2–O5", "group": "O(Si), which leaves", "length_ang": 1.868, "bond_order": 0.56, "charge": -0.96, "hydrogen_bonds_accepted": 1}, {"atoms": "Ge2–O1", "group": "OH", "length_ang": 1.827, "bond_order": 0.67, "charge": -0.91, "hydrogen_bonds_accepted": 0, "angle_from_the_leaving_atom": 97}, {"atoms": "Ge2–F3", "group": "F", "length_ang": 1.835, "bond_order": 0.52, "charge": -0.63, "hydrogen_bonds_accepted": 0, "angle_from_the_leaving_atom": 94}, {"atoms": "Ge2–F4", "group": "F", "length_ang": 1.845, "bond_order": 0.5, "charge": -0.62, "hydrogen_bonds_accepted": 0, "angle_from_the_leaving_atom": 91}, {"atoms": "Ge2–O7", "group": "OH₂", "length_ang": 2.177, "bond_order": 0.29, "charge": -0.68, "hydrogen_bonds_accepted": 0, "angle_from_the_leaving_atom": 174}, {"atoms": "Ge2–O8", "group": "OH", "length_ang": 1.861, "bond_order": 0.6, "charge": -0.84, "hydrogen_bonds_accepted": 1, "angle_from_the_leaving_atom": 98}], "other_changing_bonds": [{"atoms": "O8–H17", "length_ang": 1.565, "bond_order": 0.17}, {"atoms": "O9–H17", "length_ang": 1.021, "bond_order": 0.67}, {"atoms": "O9–H19", "length_ang": 1.259, "bond_order": 0.38}, {"atoms": "O10–H19", "length_ang": 1.164, "bond_order": 0.46}]}, {"point": "intermediate 3", "what": "an adduct", "molecules": "GeSiH₇O₄F₂⁻ + H₃O⁺ + H₂O", "free_energy_at_25_C_kJ_per_mol": {"ωB97M-V": 13.0, "PBE0-D3(BJ)": 18.8, "r²SCAN-D4": -2.9, "LC-ωPBE-D3(BJ)": 17.5, "ωB97M-V in C-PCM": 21.3}, "energy_without_thermal_terms_by_ωB97M-V_kJ_per_mol": -45.3, "centre": "Ge2", "centre's_charge": 1.76, "centre's_neighbours": [{"atoms": "Ge2–O5", "group": "O(Si), which leaves", "length_ang": 1.879, "bond_order": 0.54, "charge": -0.95, "hydrogen_bonds_accepted": 1}, {"atoms": "Ge2–O1", "group": "OH", "length_ang": 1.831, "bond_order": 0.67, "charge": -0.9, "hydrogen_bonds_accepted": 0, "angle_from_the_leaving_atom": 97}, {"atoms": "Ge2–F3", "group": "F", "length_ang": 1.822, "bond_order": 0.52, "charge": -0.63, "hydrogen_bonds_accepted": 0, "angle_from_the_leaving_atom": 93}, {"atoms": "Ge2–F4", "group": "F", "length_ang": 1.852, "bond_order": 0.48, "charge": -0.63, "hydrogen_bonds_accepted": 0, "angle_from_the_leaving_atom": 92}, {"atoms": "Ge2–O7", "group": "OH₂", "length_ang": 2.183, "bond_order": 0.28, "charge": -0.68, "hydrogen_bonds_accepted": 0, "angle_from_the_leaving_atom": 178}, {"atoms": "Ge2–O8", "group": "OH", "length_ang": 1.852, "bond_order": 0.62, "charge": -0.84, "hydrogen_bonds_accepted": 1, "angle_from_the_leaving_atom": 96}], "imaginary_modes_counted_as_real_per_cm": ["84i"]}, {"point": "saddle 3", "what": "Between the two ends of its descents, H20 moves from O8 to O5.", "unstable_mode_per_cm": "567i", "that_mode_mostly_changes": ["O5–H20", "O8–H20"], "free_energy_at_25_C_kJ_per_mol": {"ωB97M-V": 10.2, "PBE0-D3(BJ)": 16.7, "r²SCAN-D4": -4.7, "LC-ωPBE-D3(BJ)": 14.4, "ωB97M-V in C-PCM": 14.7}, "energy_without_thermal_terms_by_ωB97M-V_kJ_per_mol": -43.4, "note": "By ωB97M-V, with the thermal terms, it lies under a neighbouring minimum, and so is no barrier from that side.", "centre": "Ge2", "centre's_charge": 1.77, "centre's_neighbours": [{"atoms": "Ge2–O5", "group": "O(Si), which leaves", "length_ang": 1.938, "bond_order": 0.47, "charge": -0.89, "hydrogen_bonds_accepted": 1}, {"atoms": "Ge2–O1", "group": "OH", "length_ang": 1.819, "bond_order": 0.68, "charge": -0.91, "hydrogen_bonds_accepted": 0, "angle_from_the_leaving_atom": 88}, {"atoms": "Ge2–F3", "group": "F", "length_ang": 1.831, "bond_order": 0.52, "charge": -0.63, "hydrogen_bonds_accepted": 0, "angle_from_the_leaving_atom": 169}, {"atoms": "Ge2–F4", "group": "F", "length_ang": 1.831, "bond_order": 0.51, "charge": -0.61, "hydrogen_bonds_accepted": 0, "angle_from_the_leaving_atom": 86}, {"atoms": "Ge2–O7", "group": "OH", "length_ang": 1.836, "bond_order": 0.64, "charge": -0.86, "hydrogen_bonds_accepted": 1, "angle_from_the_leaving_atom": 95}, {"atoms": "Ge2–O9", "group": "OH₂", "length_ang": 2.153, "bond_order": 0.3, "charge": -0.67, "hydrogen_bonds_accepted": 0, "angle_from_the_leaving_atom": 84}], "other_changing_bonds": [{"atoms": "O5–H20", "length_ang": 1.213, "bond_order": 0.41}, {"atoms": "O8–H20", "length_ang": 1.206, "bond_order": 0.42}]}, {"point": "intermediate 4", "what": "an adduct", "molecules": "GeSiH₈O₄F₂ + 2 H₂O", "free_energy_at_25_C_kJ_per_mol": {"ωB97M-V": 6.0, "PBE0-D3(BJ)": 17.1, "r²SCAN-D4": 0.2, "LC-ωPBE-D3(BJ)": 12.4, "ωB97M-V in C-PCM": 8.8}, "energy_without_thermal_terms_by_ωB97M-V_kJ_per_mol": -54.1, "centre": "Ge2", "centre's_charge": 1.78, "centre's_neighbours": [{"atoms": "Ge2–O5", "group": "OH(Si), which leaves", "length_ang": 2.079, "bond_order": 0.33, "charge": -0.83, "hydrogen_bonds_accepted": 0}, {"atoms": "Ge2–O1", "group": "OH", "length_ang": 1.82, "bond_order": 0.69, "charge": -0.9, "hydrogen_bonds_accepted": 0, "angle_from_the_leaving_atom": 87}, {"atoms": "Ge2–F3", "group": "F", "length_ang": 1.822, "bond_order": 0.53, "charge": -0.63, "hydrogen_bonds_accepted": 0, "angle_from_the_leaving_atom": 176}, {"atoms": "Ge2–F4", "group": "F", "length_ang": 1.829, "bond_order": 0.52, "charge": -0.63, "hydrogen_bonds_accepted": 0, "angle_from_the_leaving_atom": 89}, {"atoms": "Ge2–O7", "group": "OH₂", "length_ang": 2.007, "bond_order": 0.4, "charge": -0.69, "hydrogen_bonds_accepted": 0, "angle_from_the_leaving_atom": 87}, {"atoms": "Ge2–O8", "group": "OH", "length_ang": 1.831, "bond_order": 0.66, "charge": -0.88, "hydrogen_bonds_accepted": 0, "angle_from_the_leaving_atom": 83}]}, {"point": "saddle 4", "what": "Between the two ends of its descents, Ge2–O5 breaks.", "unstable_mode_per_cm": "60i", "that_mode_mostly_changes": ["Ge2–O5"], "free_energy_at_25_C_kJ_per_mol": {"ωB97M-V": 11.9, "PBE0-D3(BJ)": 19.8, "r²SCAN-D4": 5.3, "LC-ωPBE-D3(BJ)": 17.3, "ωB97M-V in C-PCM": 13.0}, "energy_without_thermal_terms_by_ωB97M-V_kJ_per_mol": -43.8, "centre": "Ge2", "centre's_charge": 1.82, "centre's_neighbours": [{"atoms": "Ge2–O5", "group": "OH(Si), which leaves", "length_ang": 2.902, "bond_order": 0.06, "charge": -0.91, "hydrogen_bonds_accepted": 0}, {"atoms": "Ge2–O1", "group": "OH", "length_ang": 1.786, "bond_order": 0.75, "charge": -0.87, "hydrogen_bonds_accepted": 0, "angle_from_the_leaving_atom": 74}, {"atoms": "Ge2–F3", "group": "F", "length_ang": 1.78, "bond_order": 0.58, "charge": -0.6, "hydrogen_bonds_accepted": 0, "angle_from_the_leaving_atom": 179}, {"atoms": "Ge2–F4", "group": "F", "length_ang": 1.826, "bond_order": 0.53, "charge": -0.62, "hydrogen_bonds_accepted": 0, "angle_from_the_leaving_atom": 86}, {"atoms": "Ge2–O7", "group": "OH₂", "length_ang": 1.995, "bond_order": 0.41, "charge": -0.69, "hydrogen_bonds_accepted": 0, "angle_from_the_leaving_atom": 89}, {"atoms": "Ge2–O8", "group": "OH", "length_ang": 1.789, "bond_order": 0.74, "charge": -0.85, "hydrogen_bonds_accepted": 0, "angle_from_the_leaving_atom": 73}]}, {"point": "the products' complex", "molecules": "GeH₃O₃F₂⁻ + SiH₄O + H₃O⁺ + H₂O", "free_energy_at_25_C_kJ_per_mol": {"ωB97M-V": 1.8, "PBE0-D3(BJ)": -1.8, "r²SCAN-D4": -13.5, "LC-ωPBE-D3(BJ)": 2.9, "ωB97M-V in C-PCM": 8.8}, "energy_without_thermal_terms_by_ωB97M-V_kJ_per_mol": -60.3, "centre": "Ge2", "centre's_charge": 1.81, "centre's_neighbours": [{"atoms": "Ge2–O5", "group": "OH(Si), which leaves", "length_ang": 3.892, "bond_order": 0, "charge": -0.88, "hydrogen_bonds_accepted": 1}, {"atoms": "Ge2–O1", "group": "OH", "length_ang": 1.803, "bond_order": 0.7, "charge": -0.84, "hydrogen_bonds_accepted": 1}, {"atoms": "Ge2–F3", "group": "F", "length_ang": 1.889, "bond_order": 0.44, "charge": -0.6, "hydrogen_bonds_accepted": 1}, {"atoms": "Ge2–F4", "group": "F", "length_ang": 1.841, "bond_order": 0.5, "charge": -0.64, "hydrogen_bonds_accepted": 0}, {"atoms": "Ge2–O7", "group": "OH", "length_ang": 1.789, "bond_order": 0.75, "charge": -0.88, "hydrogen_bonds_accepted": 0}, {"atoms": "Ge2–O8", "group": "OH", "length_ang": 1.809, "bond_order": 0.69, "charge": -0.83, "hydrogen_bonds_accepted": 1}]}], "barrier": {"at_25_C_kJ_per_mol": {"ωB97M-V": 26.1, "PBE0-D3(BJ)": 33.6, "r²SCAN-D4": 32.6, "LC-ωPBE-D3(BJ)": 28.1, "ωB97M-V in C-PCM": 29.5}, "range_over_the_methods_kJ_per_mol": 7.5, "that_range_as_percent_of_ωB97M-V's_barrier": 29, "by_ωB97M-V_it_runs": "from intermediate 5, a side well that is reached more easily than that top, to intermediate 3", "its_parts_by_ωB97M-V_kJ_per_mol": {"energy_in_a_vacuum": 61.7, "the_continuum": -29.0, "zero_point_energy": -6.2, "thermal_enthalpy": 1.2, "minus_T_times_entropy": -1.6}, "the_same_rise_by_the_structures'_B3LYP-D4_kJ_per_mol": 33.1}, "rates": [{"celsius": 25, "barrier_by_ωB97M-V_kJ_per_mol": 26.1, "log10_of_the_rate_per_second_in_pure_water": {"ωB97M-V": 8.2, "PBE0-D3(BJ)": 6.9, "r²SCAN-D4": 7.1, "LC-ωPBE-D3(BJ)": 7.9, "ωB97M-V in C-PCM": 7.6}}, {"celsius": 80, "barrier_by_ωB97M-V_kJ_per_mol": 26.8, "log10_of_the_rate_per_second_in_pure_water": {"ωB97M-V": 8.9, "PBE0-D3(BJ)": 8.0, "r²SCAN-D4": 8.2, "LC-ωPBE-D3(BJ)": 8.8, "ωB97M-V in C-PCM": 8.2}}, {"celsius": 160, "barrier_by_ωB97M-V_kJ_per_mol": 38.9, "log10_of_the_rate_per_second_in_pure_water": {"ωB97M-V": 8.3, "PBE0-D3(BJ)": 7.8, "r²SCAN-D4": 9.0, "LC-ωPBE-D3(BJ)": 7.9, "ωB97M-V in C-PCM": 7.5}}], "another_path": {"mechanism": "associative: the centre takes a new group, and the bond breaks afterwards", "points": ["the reactants' complex", "held point 1", "intermediate 1", {"point": "saddle 5", "what": "Between the two ends of its descents, H11 moves from O1 to O7.", "unstable_mode_per_cm": "575i", "that_mode_mostly_changes": ["O7–H11", "O1–H11"], "free_energy_at_25_C_kJ_per_mol": {"ωB97M-V": -11.1, "PBE0-D3(BJ)": -11.7, "r²SCAN-D4": -27.3, "LC-ωPBE-D3(BJ)": -10.6, "ωB97M-V in C-PCM": -6.1}, "energy_without_thermal_terms_by_ωB97M-V_kJ_per_mol": -61.1, "centre": "Ge2", "centre's_charge": 1.82, "centre's_neighbours": [{"atoms": "Ge2–O5", "group": "O(Si), which leaves", "length_ang": 1.798, "bond_order": 0.68, "charge": -0.97, "hydrogen_bonds_accepted": 1}, {"atoms": "Ge2–O1", "group": "OH", "length_ang": 1.838, "bond_order": 0.62, "charge": -0.75, "hydrogen_bonds_accepted": 1, "angle_from_the_leaving_atom": 114}, {"atoms": "Ge2–F3", "group": "F", "length_ang": 1.855, "bond_order": 0.48, "charge": -0.62, "hydrogen_bonds_accepted": 1, "angle_from_the_leaving_atom": 91}, {"atoms": "Ge2–F4", "group": "F", "length_ang": 1.832, "bond_order": 0.51, "charge": -0.64, "hydrogen_bonds_accepted": 0, "angle_from_the_leaving_atom": 91}, {"atoms": "Ge2–O9", "group": "OH", "length_ang": 1.786, "bond_order": 0.77, "charge": -0.87, "hydrogen_bonds_accepted": 0, "angle_from_the_leaving_atom": 123}], "other_changing_bonds": [{"atoms": "O1–H11", "length_ang": 1.209, "bond_order": 0.41}, {"atoms": "O7–H11", "length_ang": 1.209, "bond_order": 0.42}]}, {"point": "intermediate 5", "what": "an adduct", "molecules": "GeSiH₅O₃F₂⁻ + H₃O⁺ + 2 H₂O", "free_energy_at_25_C_kJ_per_mol": {"ωB97M-V": -13.2, "PBE0-D3(BJ)": -13.8, "r²SCAN-D4": -27.3, "LC-ωPBE-D3(BJ)": -10.6, "ωB97M-V in C-PCM": -5.6}, "energy_without_thermal_terms_by_ωB97M-V_kJ_per_mol": -78.0, "centre": "Ge2", "centre's_charge": 1.81, "centre's_neighbours": [{"atoms": "Ge2–O5", "group": "O(Si), which leaves", "length_ang": 1.783, "bond_order": 0.72, "charge": -0.98, "hydrogen_bonds_accepted": 0}, {"atoms": "Ge2–O1", "group": "OH", "length_ang": 1.814, "bond_order": 0.68, "charge": -0.82, "hydrogen_bonds_accepted": 1, "angle_from_the_leaving_atom": 120}, {"atoms": "Ge2–F3", "group": "F", "length_ang": 1.867, "bond_order": 0.46, "charge": -0.6, "hydrogen_bonds_accepted": 1, "angle_from_the_leaving_atom": 90}, {"atoms": "Ge2–F4", "group": "F", "length_ang": 1.841, "bond_order": 0.51, "charge": -0.64, "hydrogen_bonds_accepted": 0, "angle_from_the_leaving_atom": 91}, {"atoms": "Ge2–O8", "group": "OH", "length_ang": 1.803, "bond_order": 0.71, "charge": -0.84, "hydrogen_bonds_accepted": 1, "angle_from_the_leaving_atom": 121}]}, {"point": "saddle 6", "what": "Between the two ends of its descents, H16 moves from O9 to O5.", "unstable_mode_per_cm": "285i", "that_mode_mostly_changes": ["O9–H16", "O5–H16"], "free_energy_at_25_C_kJ_per_mol": {"ωB97M-V": 3.1, "PBE0-D3(BJ)": 1.8, "r²SCAN-D4": -9.8, "LC-ωPBE-D3(BJ)": 2.5, "ωB97M-V in C-PCM": 0.5}, "energy_without_thermal_terms_by_ωB97M-V_kJ_per_mol": -47.8, "centre": "Ge2", "centre's_charge": 1.83, "centre's_neighbours": [{"atoms": "Ge2–O5", "group": "OH(Si), which leaves", "length_ang": 1.944, "bond_order": 0.45, "charge": -0.87, "hydrogen_bonds_accepted": 0}, {"atoms": "Ge2–O1", "group": "OH", "length_ang": 1.782, "bond_order": 0.75, "charge": -0.86, "hydrogen_bonds_accepted": 0, "angle_from_the_leaving_atom": 87}, {"atoms": "Ge2–F3", "group": "F", "length_ang": 1.775, "bond_order": 0.6, "charge": -0.59, "hydrogen_bonds_accepted": 0, "angle_from_the_leaving_atom": 88}, {"atoms": "Ge2–F4", "group": "F", "length_ang": 1.831, "bond_order": 0.53, "charge": -0.63, "hydrogen_bonds_accepted": 0, "angle_from_the_leaving_atom": 179}, {"atoms": "Ge2–O7", "group": "OH", "length_ang": 1.791, "bond_order": 0.73, "charge": -0.84, "hydrogen_bonds_accepted": 1, "angle_from_the_leaving_atom": 88}], "other_changing_bonds": [{"atoms": "O5–H16", "length_ang": 1.148, "bond_order": 0.47}, {"atoms": "O9–H16", "length_ang": 1.274, "bond_order": 0.36}]}, {"point": "intermediate 6", "what": "an adduct", "molecules": "GeSiH₆O₃F₂ + 3 H₂O", "free_energy_at_25_C_kJ_per_mol": {"ωB97M-V": 2.9, "PBE0-D3(BJ)": 3.4, "r²SCAN-D4": -6.8, "LC-ωPBE-D3(BJ)": 3.5, "ωB97M-V in C-PCM": -0.9}, "energy_without_thermal_terms_by_ωB97M-V_kJ_per_mol": -49.7, "centre": "Ge2", "centre's_charge": 1.84, "centre's_neighbours": [{"atoms": "Ge2–O5", "group": "OH(Si), which leaves", "length_ang": 1.97, "bond_order": 0.42, "charge": -0.85, "hydrogen_bonds_accepted": 0}, {"atoms": "Ge2–O1", "group": "OH", "length_ang": 1.779, "bond_order": 0.76, "charge": -0.86, "hydrogen_bonds_accepted": 0, "angle_from_the_leaving_atom": 85}, {"atoms": "Ge2–F3", "group": "F", "length_ang": 1.772, "bond_order": 0.6, "charge": -0.58, "hydrogen_bonds_accepted": 0, "angle_from_the_leaving_atom": 88}, {"atoms": "Ge2–F4", "group": "F", "length_ang": 1.823, "bond_order": 0.54, "charge": -0.62, "hydrogen_bonds_accepted": 0, "angle_from_the_leaving_atom": 179}, {"atoms": "Ge2–O7", "group": "OH", "length_ang": 1.787, "bond_order": 0.73, "charge": -0.83, "hydrogen_bonds_accepted": 1, "angle_from_the_leaving_atom": 87}]}, {"point": "saddle 7", "what": "Between the two ends of its descents, Ge2–O5 breaks.", "unstable_mode_per_cm": "61i", "that_mode_mostly_changes": ["Ge2–O5"], "free_energy_at_25_C_kJ_per_mol": {"ωB97M-V": 17.5, "PBE0-D3(BJ)": 15.4, "r²SCAN-D4": 10.1, "LC-ωPBE-D3(BJ)": 21.1, "ωB97M-V in C-PCM": 16.3}, "energy_without_thermal_terms_by_ωB97M-V_kJ_per_mol": -36.4, "centre": "Ge2", "centre's_charge": 1.89, "centre's_neighbours": [{"atoms": "Ge2–O5", "group": "OH(Si), which leaves", "length_ang": 2.832, "bond_order": 0.07, "charge": -0.9, "hydrogen_bonds_accepted": 1}, {"atoms": "Ge2–O1", "group": "OH", "length_ang": 1.739, "bond_order": 0.86, "charge": -0.87, "hydrogen_bonds_accepted": 0, "angle_from_the_leaving_atom": 85}, {"atoms": "Ge2–F3", "group": "F", "length_ang": 1.749, "bond_order": 0.64, "charge": -0.55, "hydrogen_bonds_accepted": 0, "angle_from_the_leaving_atom": 78}, {"atoms": "Ge2–F4", "group": "F", "length_ang": 1.757, "bond_order": 0.63, "charge": -0.57, "hydrogen_bonds_accepted": 0, "angle_from_the_leaving_atom": 166}, {"atoms": "Ge2–O8", "group": "OH", "length_ang": 1.76, "bond_order": 0.8, "charge": -0.83, "hydrogen_bonds_accepted": 1, "angle_from_the_leaving_atom": 67}]}, "the products' complex"], "barrier_at_25_C_kJ_per_mol": {"ωB97M-V": 30.7, "PBE0-D3(BJ)": 29.2, "r²SCAN-D4": 37.3, "LC-ωPBE-D3(BJ)": 31.8, "ωB97M-V in C-PCM": 24.5}}, "a_third_path": {"mechanism": "associative: the centre takes a new group, and the bond breaks afterwards", "points": ["the reactants' complex", "held point 1", "intermediate 1", "saddle 5", "intermediate 5", {"point": "saddle 8", "what": "Between the two ends of its descents, Ge2–O5 breaks and H15 moves from O9 to O5.", "unstable_mode_per_cm": "68i", "that_mode_mostly_changes": ["Ge2–O5"], "free_energy_at_25_C_kJ_per_mol": {"ωB97M-V": 18.5, "PBE0-D3(BJ)": 19.6, "r²SCAN-D4": 13.6, "LC-ωPBE-D3(BJ)": 22.9, "ωB97M-V in C-PCM": 17.2}, "energy_without_thermal_terms_by_ωB97M-V_kJ_per_mol": -28.7, "centre": "Ge2", "centre's_charge": 1.89, "centre's_neighbours": [{"atoms": "Ge2–O5", "group": "OH(Si), which leaves", "length_ang": 2.789, "bond_order": 0.07, "charge": -0.9, "hydrogen_bonds_accepted": 0}, {"atoms": "Ge2–O1", "group": "OH", "length_ang": 1.761, "bond_order": 0.8, "charge": -0.83, "hydrogen_bonds_accepted": 1, "angle_from_the_leaving_atom": 70}, {"atoms": "Ge2–F3", "group": "F", "length_ang": 1.753, "bond_order": 0.63, "charge": -0.56, "hydrogen_bonds_accepted": 0, "angle_from_the_leaving_atom": 78}, {"atoms": "Ge2–F4", "group": "F", "length_ang": 1.753, "bond_order": 0.64, "charge": -0.57, "hydrogen_bonds_accepted": 0, "angle_from_the_leaving_atom": 171}, {"atoms": "Ge2–O7", "group": "OH", "length_ang": 1.742, "bond_order": 0.86, "charge": -0.87, "hydrogen_bonds_accepted": 0, "angle_from_the_leaving_atom": 84}]}, "the products' complex"], "barrier_at_25_C_kJ_per_mol": {"ωB97M-V": 31.6, "PBE0-D3(BJ)": 33.4, "r²SCAN-D4": 40.8, "LC-ωPBE-D3(BJ)": 33.5, "ωB97M-V in C-PCM": 25.4}}, "net_reaction": {"about": "That bond's reaction with the neutral reagent, between separate molecules in the continuum with no explicit water, each at 1 mol/L but for water, which is pure. Against eight measured equilibria, ωB97M-V's net reactions are 28 kJ/mol (109%) too favourable for the four in which HF replaces a borate's OH, and 6 (47%) off on average for the rest.", "smiles": "O + [OH][Ge]([F])([F])[O][SiH3] >> O[SiH3] + [OH][Ge]([OH])([F])[F]", "free_energy_at_25_C_kJ_per_mol": {"ωB97M-V": -6.6, "PBE0-D3(BJ)": -6.8, "r²SCAN-D4": -8.3, "LC-ωPBE-D3(BJ)": -4.9, "CCSD(T)": -4.8, "ωB97M-V in C-PCM": -4.2}, "energy_without_thermal_terms_by_ωB97M-V_kJ_per_mol": 7.3}, "other_saddles_or_held_points": {"about": "These are the structures' own B3LYP-D4 energies, with no thermal terms, above the reactants' complex. None is on the paths above.", "list": [{"between": ["intermediate 4", "intermediate 2"], "is_a_saddle": true, "energy_kJ_per_mol": 4.0, "changing_bonds_ang": ["O–H 1.25", "O–H 1.18", "O–H 1.73"]}]}, "starts_in_the_search": 9535, "series": ["Ge–OSiH₃, with OH or F on the centre, in which what changes is the number of F groups on the centre", "Ge(OH)F₂–OSiH₃ with each etchant"], "structures_ang": {"the separate cluster": ["O -0.495 -1.999 0.074", "Ge -1.225 -0.424 0.258", "F -2.601 -0.207 -0.789", "F -1.912 -0.199 1.846", "O -0.098 0.848 -0.045", "Si 1.522 1.114 -0.334", "H -1.110 -2.737 0.234", "H 1.848 0.696 -1.716", "H 2.334 0.344 0.635", "H 1.737 2.566 -0.162"], "the reactants' complex": ["O -1.106 1.686 -0.540", "Ge -1.704 0.773 0.808", "F -1.947 1.773 2.222", "F -3.300 0.222 0.390", "O -0.767 -0.612 1.298", "Si 0.279 -1.022 2.536", "O -1.118 0.037 -2.854", "O 0.064 -1.893 -1.259", "O 1.452 1.989 -0.430", "O 2.353 -0.546 -0.583", "H -0.093 1.833 -0.485", "H 0.943 -2.270 2.107", "H 1.265 0.064 2.735", "H -0.495 -1.240 3.779", "H -2.029 -0.157 -3.124", "H -1.204 0.698 -2.135", "H -0.367 -1.725 -0.403", "H -0.387 -1.269 -1.877", "H 1.724 2.344 0.431", "H 1.834 1.070 -0.472", "H 3.034 -0.678 -1.258", "H 1.573 -1.078 -0.886"], "held point 1": ["O -0.839 1.796 -0.679", "Ge -1.624 1.042 0.672", "F -2.545 2.243 1.549", "F -2.872 -0.019 0.065", "O -0.638 0.224 1.837", "Si -0.365 -1.296 2.459", "O -0.725 0.015 -2.855", "O 0.080 -1.601 -0.770", "O 1.697 2.142 -0.371", "O 2.471 -0.431 -0.213", "H 0.162 1.957 -0.530", "H -0.526 -1.187 3.927", "H -1.346 -2.262 1.920", "H 1.017 -1.708 2.141", "H -1.606 -0.153 -3.222", "H -0.854 0.741 -2.206", "H 0.072 -2.547 -0.976", "H -0.245 -1.149 -1.585", "H 2.048 1.212 -0.291", "H 1.905 2.571 0.473", "H 3.098 -0.669 -0.912", "H 1.636 -0.920 -0.433"], "intermediate 1": ["O -1.583 -0.931 0.192", "Ge -0.515 -0.213 1.405", "F -1.046 -1.409 2.675", "F -1.152 1.114 2.400", "O 1.199 -0.662 1.558", "Si 1.950 -1.823 2.469", "O -1.308 0.047 -2.391", "O 1.428 0.327 -1.927", "O 0.121 1.255 0.213", "O -1.798 2.437 -1.129", "H -1.487 -0.556 -0.716", "H 1.438 -3.178 2.148", "H 3.389 -1.748 2.119", "H 1.784 -1.564 3.919", "H -0.329 0.076 -2.462", "H -1.624 -0.480 -3.140", "H 0.688 0.923 -0.541", "H 1.970 -0.465 -1.778", "H 2.005 0.949 -2.399", "H -0.626 1.780 -0.220", "H -2.649 2.463 -0.664", "H -1.854 1.660 -1.731"], "saddle 1": ["O 0.778 0.194 2.058", "Ge 0.694 1.014 0.467", "F 1.970 2.226 0.908", "F 1.343 0.983 -1.196", "O -0.664 2.159 0.372", "Si -2.289 2.088 0.628", "O 2.927 -0.877 0.299", "O -0.419 -0.528 -0.067", "O 0.843 -2.820 0.322", "O -1.411 -0.410 -2.482", "H 1.456 0.617 2.608", "H -2.982 1.505 -0.549", "H -2.607 1.270 1.825", "H -2.764 3.476 0.835", "H 3.184 -0.768 -0.629", "H 2.321 -1.645 0.296", "H -0.761 -0.500 -1.017", "H 0.004 -1.425 0.085", "H 0.754 -3.478 -0.386", "H 0.637 -3.294 1.144", "H -0.817 0.051 -3.096", "H -2.196 0.160 -2.425"], "intermediate 2": ["O 0.070 0.199 3.022", "Ge -0.529 0.455 1.317", "F -1.014 2.187 1.591", "F -2.211 -0.179 1.629", "O -0.837 0.536 -0.494", "Si -2.239 0.189 -1.292", "O 0.112 -1.426 1.017", "O 1.629 -1.930 -1.014", "O 1.360 1.126 0.874", "O 1.555 0.715 -1.727", "H -0.170 0.962 3.569", "H -3.359 1.062 -0.863", "H -1.961 0.441 -2.729", "H -2.639 -1.231 -1.130", "H 1.790 1.366 -2.405", "H 0.561 -1.794 1.796", "H 0.699 -1.622 0.203", "H 1.193 -2.510 -1.658", "H 1.644 1.030 -0.079", "H 2.044 0.720 1.433", "H 0.579 0.767 -1.593", "H 1.724 -1.061 -1.465"], "saddle 2": ["O -1.996 0.180 -0.163", "Ge -0.499 0.655 0.772", "F -1.291 0.237 2.374", "F 0.897 1.382 1.733", "O 0.395 -0.979 0.628", "Si 1.722 -1.483 1.474", "O -1.453 2.572 1.167", "O 0.156 1.457 -0.774", "O -0.044 -0.023 -2.878", "O -0.101 -2.096 -1.636", "H -2.643 -0.210 0.441", "H 1.926 -2.912 1.124", "H 1.515 -1.370 2.938", "H 2.942 -0.729 1.096", "H -1.167 2.970 2.007", "H -1.211 3.216 0.479", "H 0.072 0.627 -2.098", "H 1.044 1.812 -0.620", "H -0.083 -1.140 -2.299", "H 0.760 0.041 -3.420", "H -0.996 -2.477 -1.651", "H 0.054 -1.729 -0.694"], "intermediate 3": ["O -2.567 -0.130 -0.711", "Ge -0.992 0.470 0.004", "F -0.432 0.936 -1.666", "F -1.616 0.172 1.722", "O -0.069 -1.168 -0.028", "Si -0.333 -2.482 0.943", "O -2.038 2.383 0.096", "O 0.401 1.480 0.690", "O 2.723 1.192 -0.508", "O 2.095 -1.055 -1.314", "H -3.163 -0.398 0.005", "H 0.437 -3.605 0.353", "H -1.771 -2.841 0.981", "H 0.149 -2.250 2.326", "H -1.431 3.140 0.035", "H -2.687 2.494 -0.619", "H 1.877 1.367 0.011", "H 0.415 1.404 1.656", "H 2.452 -0.083 -1.012", "H 3.442 1.161 0.143", "H 1.935 -1.042 -2.274", "H 1.173 -1.147 -0.833"], "saddle 3": ["O 1.556 0.301 -1.185", "Ge 1.144 -0.043 0.553", "F 2.862 0.207 1.138", "F 0.724 -0.809 2.162", "O -0.587 -0.684 -0.038", "Si -1.620 -1.677 0.826", "O 0.557 1.637 1.005", "O -1.470 0.585 -1.896", "O 1.776 -2.062 0.154", "O -0.904 2.886 -0.867", "H 2.457 0.655 -1.238", "H -2.750 -1.946 -0.097", "H -0.954 -2.947 1.180", "H -2.136 -1.003 2.038", "H -1.302 1.544 -1.593", "H 0.171 1.654 1.894", "H 2.505 -2.096 -0.489", "H -2.433 0.473 -1.965", "H 2.094 -2.528 0.946", "H -1.044 -0.081 -0.986", "H -0.337 2.499 -0.143", "H -0.308 3.435 -1.400"], "intermediate 4": ["O 1.422 1.153 1.193", "Ge 0.237 -0.129 1.705", "F 0.080 0.457 3.423", "F 1.528 -1.356 2.120", "O 0.277 -0.801 -0.263", "Si -0.677 -2.054 -0.873", "O -1.160 1.192 1.127", "O -1.142 -1.328 1.833", "O -0.699 2.399 -1.108", "O 1.402 0.807 -2.015", "H 2.322 0.803 1.271", "H -2.110 -1.700 -0.846", "H -0.234 -2.195 -2.282", "H -0.399 -3.300 -0.136", "H -2.050 0.802 1.104", "H -1.005 1.657 0.230", "H 0.768 -0.217 -0.918", "H -0.897 -2.050 2.431", "H 1.451 0.487 -2.931", "H 0.034 1.905 -1.540", "H 2.295 1.122 -1.798", "H -1.445 2.347 -1.726"], "saddle 4": ["O 1.363 1.092 1.181", "Ge 0.223 0.040 2.067", "F -0.060 0.806 3.649", "F 1.543 -1.072 2.666", "O 0.612 -1.212 -0.521", "Si -0.747 -1.952 -1.110", "O -1.180 1.203 1.255", "O -0.980 -1.278 1.941", "O -0.796 2.081 -1.116", "O 1.494 0.873 -2.063", "H 2.257 0.721 1.237", "H -1.958 -1.107 -0.967", "H -0.566 -2.245 -2.558", "H -0.923 -3.222 -0.375", "H -2.067 0.806 1.277", "H -1.019 1.535 0.293", "H 0.997 -0.486 -1.069", "H -0.583 -2.114 2.236", "H 1.584 0.719 -3.017", "H 0.015 1.678 -1.510", "H 2.316 1.315 -1.794", "H -1.524 1.817 -1.701"], "the products' complex": ["O -0.248 0.681 -2.015", "Ge 0.949 -0.648 -1.784", "F -0.473 -1.745 -1.199", "F 2.340 0.420 -2.340", "O 0.363 -0.277 2.046", "Si 0.698 1.117 2.893", "O 1.299 -1.803 -3.105", "O 1.704 -0.875 -0.156", "O -1.810 -0.933 0.826", "O -2.301 1.240 -0.340", "H 0.201 1.472 -2.358", "H 0.593 2.305 2.011", "H 2.065 1.054 3.465", "H -0.310 1.192 3.973", "H -1.355 -1.386 0.052", "H 0.683 -2.553 -3.068", "H -1.036 -0.683 1.438", "H 2.573 -0.441 -0.135", "H 0.917 -0.493 1.238", "H -2.125 -0.026 0.407", "H -3.139 1.267 -0.828", "H -1.590 1.115 -1.022"], "saddle 5": ["O -0.904 1.414 0.174", "Ge 0.817 0.958 0.633", "F 1.366 1.351 -1.095", "F 0.205 0.622 2.326", "O 1.207 -0.780 0.394", "Si 1.979 -1.518 -0.881", "O -2.577 -0.144 0.962", "O -1.032 -2.222 1.280", "O 2.007 2.151 1.224", "O -0.992 1.853 -2.447", "H -1.766 0.657 0.556", "H 3.320 -0.930 -1.111", "H 2.123 -2.940 -0.489", "H 1.174 -1.436 -2.122", "H -3.228 -0.323 0.263", "H -2.055 -1.003 1.108", "H -0.171 -1.790 1.077", "H -0.962 -2.513 2.203", "H 1.960 2.210 2.192", "H -1.023 1.583 -0.809", "H -0.036 1.663 -2.486", "H -1.411 1.138 -2.952"], "intermediate 5": ["O -1.536 -0.849 -0.030", "Ge -0.118 -0.734 1.096", "F 0.913 -0.191 -0.362", "F -1.167 -1.247 2.520", "O 0.939 -2.150 1.331", "Si 2.258 -2.684 0.489", "O -1.881 1.380 -1.314", "O 0.262 0.848 1.873", "O -1.004 2.896 0.541", "O 0.274 1.052 -2.662", "H -2.319 -1.167 0.450", "H 1.923 -2.977 -0.926", "H 2.686 -3.939 1.153", "H 3.373 -1.707 0.539", "H -1.862 0.484 -0.829", "H -1.565 2.061 -0.600", "H -0.479 2.232 1.054", "H -0.106 0.868 2.772", "H -1.100 1.307 -1.974", "H -0.361 3.548 0.221", "H 0.218 0.447 -3.419", "H 0.651 0.522 -1.924"], "saddle 6": ["O -2.371 -0.993 -1.512", "Ge -0.669 -1.494 -1.341", "F 0.403 -1.336 -2.747", "F -1.016 -3.237 -1.778", "O -0.282 0.364 -0.918", "Si -1.361 1.619 -0.614", "O 0.139 -1.940 0.194", "O 2.157 1.183 1.994", "O 2.078 0.791 -0.591", "O -0.042 -0.336 2.420", "H -2.940 -1.748 -1.733", "H -2.086 1.983 -1.849", "H -2.303 1.238 0.458", "H -0.511 2.747 -0.172", "H 0.136 -2.903 0.321", "H 0.837 0.582 -0.784", "H 1.955 2.099 2.241", "H 1.347 0.659 2.236", "H 2.364 1.580 -1.078", "H 2.181 1.001 0.394", "H -0.008 -0.955 1.652", "H -0.007 -0.903 3.206"], "intermediate 6": ["O -2.367 -0.984 -1.505", "Ge -0.680 -1.529 -1.351", "F 0.388 -1.355 -2.754", "F -1.047 -3.260 -1.793", "O -0.280 0.351 -0.920", "Si -1.354 1.618 -0.600", "O 0.139 -1.962 0.177", "O 2.144 1.233 2.030", "O 2.126 0.800 -0.589", "O -0.036 -0.342 2.402", "H -2.960 -1.721 -1.724", "H -2.077 1.984 -1.834", "H -2.286 1.225 0.474", "H -0.488 2.733 -0.157", "H 0.138 -2.924 0.314", "H 0.770 0.556 -0.799", "H 1.902 2.144 2.258", "H 1.342 0.688 2.245", "H 2.418 1.585 -1.080", "H 2.212 1.029 0.384", "H 0.001 -0.961 1.635", "H -0.003 -0.907 3.188"], "saddle 7": ["O 0.189 -1.485 1.403", "Ge -0.877 -0.159 1.762", "F -2.519 -0.732 1.574", "F -0.825 0.125 3.495", "O -1.255 -0.020 -1.041", "Si -2.696 -0.484 -1.715", "O 1.050 -0.832 -2.037", "O -0.632 1.457 1.110", "O 2.158 2.019 1.015", "O 2.438 -0.576 0.307", "H 1.066 -1.184 1.020", "H -2.992 -1.909 -1.426", "H -2.659 -0.295 -3.188", "H -3.743 0.377 -1.123", "H -0.393 -0.332 -1.453", "H 1.394 -0.235 -2.719", "H 1.185 1.959 1.124", "H -0.816 1.376 0.146", "H 2.475 0.376 0.592", "H 2.494 2.261 1.892", "H 3.293 -0.971 0.534", "H 1.665 -0.737 -1.270"], "saddle 8": ["O -0.319 -2.066 -1.512", "Ge 0.576 -2.350 -0.022", "F 2.306 -2.447 -0.292", "F 0.218 -4.026 0.346", "O 1.153 0.190 -1.021", "Si 2.717 0.735 -1.123", "O 0.213 -1.483 1.444", "O -1.362 3.057 2.155", "O -0.807 0.849 0.638", "O -2.721 -0.471 -0.833", "H 0.023 -1.227 -1.884", "H 3.380 -0.088 -2.158", "H 2.739 2.165 -1.520", "H 3.423 0.588 0.173", "H 0.490 0.663 -0.451", "H -0.170 -0.576 1.261", "H -2.083 3.600 1.798", "H -1.651 2.828 3.052", "H -1.617 0.524 0.178", "H -1.052 1.638 1.180", "H -2.073 -1.151 -1.100", "H -3.382 -0.951 -0.311"]}, "run_times": ["search by a learned potential (OrbMol-v2) plus a model of solvation, 2 runs (12 to 22 atoms): 287 to 1,504 s each on 16 vCPUs (AMD EPYC, Intel Xeon).", "convergence of saddles, with the descents to their ends, by B3LYP-D4 in C-PCM water, in PySCF, 10 runs (22 atoms): 212 to 640 s each on 8 vCPUs (AMD EPYC, Intel Xeon).", "relaxation of the lowest candidates by B3LYP-D4 in C-PCM water, in PySCF, 9 runs (22 atoms): 97 to 486 s each on 8 vCPUs (AMD EPYC, Intel Xeon).", "vibrations by B3LYP-D4 in C-PCM water, in PySCF, 17 runs (22 atoms): 404 to 735 s each on 16 vCPUs (AMD EPYC, Intel Xeon).", "def2-TZVPD single points in PySCF, in four functionals in SMD water, and in ωB97M-V also in C-PCM and a vacuum, 22 runs (3 to 22 atoms): 18 to 793 s each on 4 vCPUs (AMD EPYC, Intel Xeon).", "search by a learned potential (OrbMol-v2) plus a model of solvation, 4 runs (3 to 10 atoms): 10 to 204 s each on 4 vCPUs (AMD EPYC).", "relaxation of the lowest candidates by B3LYP-D4 in C-PCM water, in PySCF, 5 runs (3 to 12 atoms): 17 to 192 s each on 4 vCPUs (AMD EPYC).", "vibrations by B3LYP-D4 in C-PCM water, in PySCF, 5 runs (3 to 12 atoms): 7 to 235 s each on 4 vCPUs (AMD EPYC, Intel Xeon)."]}